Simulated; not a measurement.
{"material": "amorphous Hf₆₇Zr₃₃ oxynitride with 14% N", "nominal_atomic_percent": {"Hf": 23.35, "N": 9.12, "O": 56.03, "Zr": 11.5}, "how_its_cells_were_made": "The learned potential PET-MAD-S 1.6 cooled 6 melts of about 100 atoms (starting temperature 4400 to 4500 K) at 97 to 880 K/ps, with its pressure corrected to DFT's, to 45% of their starting temperature, and then to 300 K in a few ps. VASP, in r²SCAN+rVV10 without spin, then relaxed each glass's atoms and volume at 0 K. Springs kept the hot anions from pairing. So fast a quench leaves more disorder than a real glass has, and the composition may really crystallise or unmix.", "cell": "Number 2 of 6. One cell's values scatter about the glass's.", "atoms_in_the_cell": {"Hf": 23, "N": 8, "O": 56, "Zr": 11}, "structure": {"method": "A learned potential's quench, last relaxed in r²SCAN+rVV10 by our DFT code.", "cubic_cell_side_angstrom": 10.739, "positions_angstrom": {"Hf": [[9.12, 1.91, 2.66], [1.42, 8.17, 1.82], [0.64, 0.95, 10.57], [3.07, 5.22, 2.71], [3.7, 2.53, 10.49], [4.22, 0.71, 2.64], [10.02, 2.32, 7.32], [7.81, 6.63, 0.92], [8.42, 5.6, 8.41], [0.91, 5.03, 10.44], [1.5, 2.49, 5.02], [6.37, 3.29, 2.13], [1.32, 6.4, 5.13], [4.22, 6.13, 10.49], [8.4, 3.18, 10.53], [10.66, 4.65, 2.85], [3.78, 8.89, 4.89], [2.59, 4.03, 7.91], [3.97, 1.0, 7.6], [10.67, 8.37, 9.59], [8.31, 0.08, 8.72], [9.46, 7.58, 3.63], [3.12, 9.9, 9.85]], "N": [[8.73, 3.9, 7.06], [8.35, 1.26, 7.05], [4.29, 8.43, 10.55], [8.16, 8.69, 4.86], [4.23, 3.04, 8.57], [2.54, 5.71, 9.26], [7.63, 2.03, 1.27], [0.97, 6.7, 3.16]], "O": [[7.71, 8.33, 2.24], [4.31, 9.47, 8.13], [1.31, 9.59, 0.16], [7.36, 4.62, 0.93], [9.97, 2.0, 9.33], [3.06, 1.93, 3.81], [3.17, 2.6, 6.28], [4.37, 0.73, 9.61], [3.41, 6.65, 4.2], [5.78, 6.65, 1.18], [3.18, 6.86, 1.49], [10.37, 8.94, 2.45], [4.87, 2.08, 1.34], [2.14, 8.19, 6.0], [9.92, 7.06, 8.27], [7.16, 4.19, 9.14], [9.22, 8.03, 0.21], [7.34, 9.28, 7.75], [7.35, 6.9, 9.64], [8.32, 0.08, 3.0], [7.93, 3.4, 3.64], [3.05, 9.3, 2.83], [7.28, 1.69, 9.38], [10.51, 7.79, 5.46], [1.87, 0.47, 8.51], [0.47, 1.01, 6.04], [7.17, 6.07, 4.08], [1.73, 3.15, 9.8], [4.78, 4.45, 3.62], [5.61, 10.12, 1.97], [1.51, 4.55, 1.55], [9.84, 10.3, 10.06], [1.79, 4.44, 4.2], [10.02, 5.45, 4.72], [6.05, 4.23, 5.92], [4.99, 6.72, 8.69], [9.74, 4.84, 9.83], [10.08, 9.64, 7.72], [4.76, 7.64, 6.22], [10.58, 2.78, 3.87], [9.28, 6.03, 2.22], [2.56, 0.98, 0.64], [10.32, 0.75, 1.46], [5.76, 1.83, 3.59], [9.93, 3.42, 1.33], [0.82, 7.01, 0.19], [1.82, 8.59, 8.54], [7.81, 6.43, 6.65], [0.9, 3.55, 6.76], [4.09, 4.41, 0.83], [2.77, 5.64, 6.59], [4.97, 10.44, 4.47], [5.44, 8.04, 3.81], [5.57, 1.54, 6.54], [7.22, 9.75, 10.33], [3.0, 10.58, 6.07]], "Zr": [[1.23, 9.99, 6.9], [6.94, 2.73, 7.64], [8.75, 9.84, 1.14], [4.82, 2.77, 5.04], [8.19, 4.72, 5.21], [5.41, 6.17, 4.93], [4.82, 8.3, 1.82], [6.04, 8.53, 9.14], [3.26, 7.28, 7.73], [8.83, 8.24, 6.65], [6.84, 9.73, 3.82]]}}, "density": {"method": "The volume that VASP's r²SCAN+rVV10 gave after the learned potential's quench.", "known_error": "It was 4% from the measured density (root mean square) in 45 oxide glasses and dense films.", "g_per_cm3": 8.2}, "thermal_conductivity": {"method": "Calculated by the harmonic theory of Allen and Feldman, in r²SCAN+rVV10 without spin, by our plane-wave PAW DFT code. That relaxed the cell's atoms again at its volume, to 0.003 eV/Å, and found its force constants by perturbation theory, at 500 eV and Γ. They were interpolated to 4×4×4 wavevectors, with the long-ranged forces of the Born charges. A mode's diffusivity sums its couplings to the others by the heat flux, and we gave that sum's delta function a Gaussian's standard deviation of 1.2 meV, which is four spacings of the lower half of the modes. The modes have Bose–Einstein statistics, and the structure is frozen at every temperature. Anharmonicity, the long free paths of sound waves, any electrons' heat and a film's interfaces are left out.", "known_error": "It usually reads low, and it failed its check on films. For about 55 bulk oxide glasses at room temperature, it gave a median 0.8 of the measured value, and 0.65 to 1.1 for eight in ten. About a quarter of those were measured as diffusivities, which we multiplied by our own heat capacities. For 19 oxide and nitride films the median was 0.8 too, but that range was 0.5 to 1.6, and it predicted the changes between one laboratory's films no better than assuming none. In–Zn and In–Ga–Zn oxides read 0.45 to 0.75, and no oxide of Hf or Zr could be checked. Other temperatures are nearly unchecked, and the cold values can be much lower still, as Si₃N₄'s was at 100 K.", "at_300_k_w_per_m_k": 0.801, "along_x_y_and_z_at_300_k_w_per_m_k": [0.798, 0.796, 0.81], "by_temperature_w_per_m_k": {"100 K": 0.383, "150 K": 0.539, "200 K": 0.657, "250 K": 0.742, "300 K": 0.801, "400 K": 0.875, "500 K": 0.915, "600 K": 0.939}}, "dielectric_response": {"method": "Perturbation theory in r²SCAN+rVV10 by our DFT code, on a shifted 2×2×2 mesh, with the ions' part from the harmonic modes at Γ. One soft mode can dominate that part in a cell.", "known_error": "These weren't themselves checked against measurements. In 356 oxide cells both constants were a median 2% above those of a method in VASP, whose static constant erred by about 25% against measured oxides. That one was 1.6 to 1.8 times too high for five of nine films with much La or Zr, and only 0.4 to 0.6 of the four highest measured constants, those of Nb₂O₅, SrTa₂O₆, LaLuO₃ and a bismuth borate.", "electronic_dielectric_constant": 4.86, "static_dielectric_constant": 21.6, "mean_born_charges_e": {"Hf": 4.9, "N": -3.12, "O": -2.57, "Zr": 5.11}}, "notes_on_the_results": {"remarks": ["3 of the 6 melts showed Bragg peaks at first, and ended amorphous only when cooled again, faster."]}, "run_times": ["r²SCAN+rVV10 relaxation, perturbation theory with a field and Allen–Feldman sums in our DFT code (98 atoms): 495 s on 16 vCPUs (AMD EPYC)."]}